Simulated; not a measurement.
{"formula": "LiV5Cl12", "space_group": "C2/m", "property": "Bader charges", "method": {"name": "r²SCAN+U+rVV10 (U = 1 eV on V), with Bader's analysis of the density", "program": "our DFT code", "known_error": "In our tests on over 100 crystals, our DFT code's and VASP's mean charges of an element differed by 0.01 e in the median, and by about 0.3 e at most, in perchlorates, where our DFT code's match a calculation with all the electrons."}, "notes": ["Sites are numbered by element in the order of the structure's list, and are given only where an element's atoms differ by 0.05 e or more.", "A Bader charge is not an oxidation state: in a salt it's usually smaller, and in an alloy it also counts how the atoms share the space.", "Our own script averages the atoms' charges, and gives any maximum of the density on a bond between two like atoms of a non-metal or metalloid to those atoms.", "Electrons between the atoms, as in an electride, count as an atom's unless the density has a maximum there.", "The remaining notes are on the crystal's structure and ground state.", "A non-collinear magnetic order, of which none was calculated, may be lower.", "r²SCAN+U+rVV10 can choose the wrong magnetic order, or give one to a crystal that really has none."], "caution": "The crystal's structure or ground state is in some doubt; see the notes after the results.", "structure": {"cell": {"a": 6.171, "b": 10.734, "c": 11.778, "beta": 79.97}, "sites": [["Li", "2a", 0, 0, 0], ["V", "2d", 0, 0.5, 0.5], ["V", "4g", 0, 0.3342, 0], ["V", "4h", 0, 0.1666, 0.5], ["Cl", "4i", 0.2046, 0, 0.3799], ["Cl", "4i", 0.3852, 0, 0.8831], ["Cl", "8j", 0.2069, 0.3328, 0.3799], ["Cl", "8j", 0.1326, 0.1714, 0.117]], "relaxed_in": "r²SCAN+U+rVV10 (U = 1 eV on V)", "starting_structure": "a guess, made by putting other elements into another crystal's structure, and relaxing or resizing it with learned potentials"}, "values": {"mean_charges_e": {"Li": 0.91, "V": 1.51, "Cl": -0.71}, "charges_of_unlike_sites_e": {"V1": 1.44, "V2": 1.62, "V3": 1.45}, "mean_basin_volumes_Å3": {"Li": 3.5, "V": 10.7, "Cl": 27.2}}, "ground_state": {"method": "r²SCAN+U+rVV10", "program": "our DFT code", "energy_above_hull_meV_per_atom": 1, "magnetic_order": "ferrimagnetic", "kind_of_order_is_decided_in_this_method": false}, "notes_on_the_results": {"notes": ["The remaining notes are on the crystal's structure and ground state.", "The magnetic order is undecided, since the lowest states are too close to rank with confidence.", "The ground state's Fermi level lies about 0.1 eV below a gap of about 2.5 eV, with 1 hole between them for every 18 atoms.", "The crystal comes out as a metal with its U, which suits insulators: a U favours moments, and an order of charges or orbitals that would open a gap can be missed."]}, "run_times": {"this_property": ["Our DFT code, r²SCAN+U+rVV10 single point with Bader charges (18 atoms, 256 k-points, spin-polarised): 1.9 min on 16 vCPUs (Intel Xeon)."]}}